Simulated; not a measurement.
{"formula": "Y2Ir3Pd2B4", "space_group": "Fmmm", "property": "Bader charges", "method": {"name": "r²SCAN, with Bader's analysis of the density", "program": "our DFT code", "known_error": "In our tests on over 100 crystals, our DFT code's and VASP's mean charges of an element differed by 0.01 e in the median, and by about 0.3 e at most, in perchlorates, where our DFT code's match a calculation with all the electrons."}, "notes": ["A Bader charge is not an oxidation state: in a salt it's usually smaller, and in an alloy it also counts how the atoms share the space.", "Our own script averages the atoms' charges, and gives any maximum of the density on a bond between two like atoms of a non-metal or metalloid to those atoms.", "Electrons between the atoms, as in an electride, count as an atom's unless the density has a maximum there.", "The values leave out spin–orbit coupling."], "values": {"mean_charges_e": {"Y": 1.77, "Ir": -1.01, "Pd": -0.22, "B": -0.02}, "mean_basin_volumes_Å3": {"Y": 14.6, "Ir": 19.4, "Pd": 16.2, "B": 8.3}}, "structure": {"cell": {"a": 5.392, "b": 9.99, "c": 11.375}, "sites": [["Y", "8i", 0, 0, 0.3527], ["Ir", "4a", 0, 0, 0], ["Ir", "8f", 0.25, 0.25, 0.25], ["Pd", "8e", 0.25, 0.25, 0], ["B", "16m", 0, 0.1456, 0.1408]], "relaxed_in": "r²SCAN", "starting_structure": "a calculated one from the Open Quantum Materials Database"}, "ground_state": {"method": "r²SCAN", "program": "our DFT code", "energy_above_hull_meV_per_atom": 81, "magnetic_order": "none"}, "run_times": {"this_property": ["Our DFT code, r²SCAN single point with Bader charges (11 atoms, 640 k-points): 74 s on 4 vCPUs (Intel Xeon)."]}}